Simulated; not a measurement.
{"title": "Dissociative adsorption, on bare Ru(0001): MoOCl₄ dissociates at its bond to Cl", "sort": "dissociative adsorption", "process": "Steps of this sort occur in chemical vapour and atomic layer deposition. These molecules and this surface are one of many combinations that were calculated for comparison, and need not be a working process.", "equation": "MoOCl₄ → MoOCl₃* + Cl*", "notation": "A star marks what is bound to the surface.", "surface": "bare Ru(0001)", "molecules": ["MoOCl₄, tetrachlorooxomolybdenum"], "series": [{"series": "on several surfaces: MoOCl₄ dissociates at its bond to Cl", "what_changes": "the surface", "here": "bare Ru(0001)"}, {"series": "on bare Ru(0001): a precursor of Mo dissociates at its bond to Cl", "what_changes": "the rest of the precursor", "here": "MoOCl₄"}], "method": {"slab": "The slab was cut from the bulk crystal, with 4 atomic layers. The lowest 2 are held at the bulk's places. The cell has r²SCAN+rVV10's own lattice constants. For this record DFT relaxed all but the 32 held atoms of the slab's 64 (Ru₆₄), in a periodic cell of 10.79 by 10.79 Å at 120° (1.01 nm²) that is 25 Å high.", "dft": "Plane-wave PAW DFT in our DFT code, with a cutoff of 540 eV (around which the plane waves fade out), a 3×3 mesh of k-points shifted from Γ by 0.5 and 0.5 of a step, Gaussian smearing of 0.2 eV and a dipole correction. Each gas is one molecule in a box, at the same cutoff. Structures were converged on r²SCAN+rVV10's own forces, to 0.03 eV/Å unless a doubt says otherwise, by our optimiser, in which a learned potential only chooses the next point. Each energy is then a single point with a search for lower electronic states, magnetic ones included. The values in rev-vdW-DF2 and RPBE are such single points on r²SCAN+rVV10's structures, and not those methods' own minima or saddles. RPBE has no dispersion term, so can put a state that dispersion binds, as it does a large adsorbed molecule, far too high.", "search": "Paths were searched with the potential PET-MAD (PET-MAD-S 1.6, learned from r²SCAN without spin), with D3(BJ) added. From 8 choices of reacting atoms it relaxed 224 poses with the bonds half made, tried to climb from 44 of them to saddles, and drove the bonds from 20 other starts, and found 12 paths, repeats included. The choices were of these sorts: over one Ru atom; with the molecule's Mo brought to a Ru atom bonded to nine Ru, and its Cl to a Ru atom bonded to nine Ru; with only the ligand brought to a Ru atom bonded to nine Ru. A second learned potential made 182 further searches for saddles and relaxed 200 poses of the adsorbed gas. One of the lowest paths was then tried in DFT. A lower path, or another reaction altogether, may exist. Any barrier between the gas and the path's start wasn't searched for in DFT.", "zero_point_terms": "They are harmonic, from the vibrations of 7 atoms at and around the reacting bonds, with all the others held. Each is for r²SCAN+rVV10's own states, and needn't suit a method whose value is between others.", "warnings": "The optimiser's points go through the program's interface for dynamics, which can warn of a trajectory's energy whenever the search jumps to an unrelated structure. A real change of electronic state at a given structure shows against its single point, and is then listed as a doubt."}, "known_errors": ["This sort of step missed our check against measurements. Against 10 barriers from the gas to the dissociation of H₂, CH₄ and NH₃ on elemental metals, derived from experiments, r²SCAN+rVV10 was off by 0.34 eV on average (55% of their mean size), and too low in 9. Of 24 differences over 0.3 eV between those cases, r²SCAN+rVV10 had the right sign in 24, and was off by 0.26 eV (35%) on average. Most of the references are for a rigid face, where ours relaxes. That of H₂ on Ru is on the way in from the gas, where ours is a later saddle. No precursor was checked.", "In 97 random steps of this kind, searched with one potential, a second search with twice the tries found a path more than 0.1 eV lower, or one with no barrier, in 16, where barriers averaged 0.9 eV. Three slower ones hadn't ended, and neither search can find a mechanism that wasn't among its routes.", "On our structures, mostly of non-metals, VASP's single points repeated 133 of r²SCAN+rVV10's barriers to 0.008 eV on average (1% of their mean size), and 159 reaction energies to 0.012 eV (1%). A finer k-mesh moved such values by under 0.01 eV on average (under 1%), and by 0.17 eV at most.", "Energies are electronic ones, extrapolated to no smearing, with no zero-point, thermal or entropy terms and no spin–orbit coupling. They hold for this slab and coverage, and the slab's size wasn't varied for this case."], "doubts": ["Some of these results are doubtful; see the notes after them."], "reacting_bonds": {"site_and_mechanism": "with only the ligand brought to a Ru atom bonded to nine Ru (as the search began, since a pair that it drew together doesn't meet on the path)", "bonds_to_break": ["Mo65–Cl67"], "pairs_that_the_search_drew_together": ["Cl67–Ru55"]}, "outcome": "No barrier was found along this path. DFT followed it downhill to the reacted state. It starts 0.58 eV below the reactants apart, with the gas's nearest atom 3.7 Å from one of the surface's.", "values": [{"quantity": "barrier from the path's start to its end", "definition": "No saddle was found, in r²SCAN+rVV10. The other methods didn't test that.", "eV": {"r²SCAN+rVV10": 0.0}}, {"quantity": "reaction energy, with further reactions", "definition": "The energy of the path's end less that of the reactants apart. It's negative where the step releases energy. The product is the minimum in which this path ends, and may not be the lowest. It isn't that of the equation as written, since other bonds have changed too (in the path's end, Ru54–Mo65, Ru55–Mo65, Ru56–Cl69, Ru57–Cl69, Ru59–Mo65 and Ru60–Cl69 formed, and Mo65–Cl69 parted).", "eV": {"r²SCAN+rVV10": -5.66, "rev-vdW-DF2": -4.93, "RPBE": -2.8}, "agreement": "The slab's 2 methods with dispersion agree on the sign, and span 0.73 eV, or 13% of r²SCAN+rVV10's value. RPBE, without dispersion, has the same sign as r²SCAN+rVV10.", "zero_point_term_to_add_eV": {"r²SCAN+rVV10": 0.0}}, {"quantity": "reaction energy to the lowest product found", "definition": "The same equation's energy, to the lowest product of a separate search over sites and conformers, which a learned potential proposed and DFT relaxed. No path to that product was calculated. This case's series take this value. Its route or site, before it relaxed: with only the ligand brought to a Ru atom bonded to nine Ru. In it Mo65 is bonded to O66, Cl69, Ru62, Cl70, Ru51, Cl68 and Ru50; Cl67 is bonded to Ru55, Ru60 and Ru56.", "eV": {"r²SCAN+rVV10": -5.84, "rev-vdW-DF2": -5.06, "RPBE": -2.65}, "agreement": "The slab's 2 methods with dispersion agree on the sign, and span 0.78 eV, or 13% of r²SCAN+rVV10's value. RPBE, without dispersion, has the same sign as r²SCAN+rVV10."}], "states": {"about": "All of these are r²SCAN+rVV10's, unless a key names another method. An atom's number is its place in the cell, and a bonded neighbour is any atom within about 1.3 times the sum of the covalent radii, which at a saddle can be a mere contact. Energies count from the surface before the step, with any arriving gas far away. Where a molecule has no bound empty level, its LUMO is a state of its box. A d band's centre is taken from 10 eV below the Fermi level to 5 eV above. The dipole is the whole cell's, and is positive where its positive end is on top.", "in_order": [{"state": "the surface before the step", "is": "a minimum", "bonded_neighbours_Å": {"Ru55": "9 Ru at 2.57 to 2.70"}, "bader_charges_e": {"Ru55": -0.06}, "work_function_eV": 5.15, "d_band_centres_from_the_fermi_level_eV": {"Ru55": -1.65}, "dipole_e_Å": 0.02}, {"state": "the arriving gas", "is": "a molecule of MoOCl₄", "lengths_Å": {"Mo65–Cl67": 2.29}, "bonded_neighbours_Å": {"Mo65": "O66 1.65, Cl70 2.29, Cl67 2.29, Cl69 2.29, Cl68 2.29", "Cl67": "Mo65 2.29"}, "bader_charges_e": {"Mo65": 2.39, "Cl67": -0.44}, "homo_lumo_gap_eV": {"r²SCAN+rVV10": 1.66}}, {"state": "the path's start", "is": "no minimum, but the point from which DFT's free relaxation began, as the potential's search placed it", "energy_eV": -0.58, "lengths_Å": {"Mo65–Cl67": 2.36, "Cl67–Ru55": 3.69}}, {"state": "the path's end", "is": "a minimum", "energy_eV": -5.66, "lengths_Å": {"Mo65–Cl67": 3.89, "Cl67–Ru55": 3.74}, "bonded_neighbours_Å": {"Ru55": "Mo65 2.48, 9 Ru at 2.56 to 2.73", "Mo65": "O66 1.68, Cl68 2.35, Cl70 2.35, Ru55 2.48, Ru59 2.80, Ru54 2.81", "Cl67": "Ru62 2.44, Ru50 2.48, Ru51 2.49"}, "bader_charges_e": {"Ru55": -0.12, "Mo65": 1.66, "Cl67": -0.47, "sum over the atoms from the gas": -1.11}, "work_function_eV": 5.0, "dipole_e_Å": 0.07, "other_bonds_since_the_reactants": "Ru50–Cl67, Ru51–Cl67, Ru54–Mo65, Ru54–Cl68, Ru55–Mo65, Ru56–Cl69, Ru57–Cl69, Ru59–Mo65 and 3 more formed, and Mo65–Cl69 parted"}]}, "structures": {"about": "Positions in Å of the reacting groups and the atoms that hold them, with the vacuum along +z. The slab is periodic in its plane, so two bonded atoms may be printed a cell apart. The minima and saddles are r²SCAN+rVV10's.", "the path's start": "Ru50 -0.01 3.11 12.31; Ru51 -1.35 5.45 12.31; Ru54 2.70 3.11 12.31; Ru55 1.35 5.45 12.32; Ru56 0.00 7.79 12.31; Ru57 1.35 10.12 12.31; Ru59 4.05 5.45 12.31; Ru60 2.69 7.79 12.31; Ru62 -2.70 3.12 12.31; Mo65 3.03 4.87 17.93; O66 1.96 4.34 19.06; Cl67 1.73 4.95 15.96; Cl68 3.99 3.00 16.98; Cl69 2.86 7.16 17.89; Cl70 4.96 5.13 19.13", "the path's end": "Ru50 -0.03 3.12 12.33; Ru51 -1.34 5.44 12.31; Ru54 2.70 3.06 12.39; Ru55 1.37 5.44 12.29; Ru56 0.01 7.79 12.31; Ru57 1.33 10.13 12.32; Ru59 4.09 5.47 12.40; Ru60 2.68 7.81 12.33; Ru62 -2.71 3.13 12.32; Mo65 2.34 4.89 14.50; O66 1.16 5.58 15.48; Cl67 -1.41 3.88 14.25; Cl68 2.71 2.59 14.82; Cl69 1.33 8.63 14.24; Cl70 4.53 5.68 14.82"}, "notes_on_the_results": {"doubts": ["Off the path, the search met a minimum at -4.96 eV in r²SCAN+rVV10, in which bonds have already changed (Ru50–Mo65, Ru50–Cl70, Ru51–Mo65, Ru51–Cl68, Ru52–Cl68, Ru54–Cl70, Ru55–Cl70, Ru56–Cl68 and 1 more formed, and Mo65–Cl68 and Mo65–Cl70 parted). So there may be an easier way, and no value counts from it.", "By the path's end, Ru54–Mo65, Ru55–Mo65, Ru56–Cl69, Ru57–Cl69, Ru59–Mo65 and Ru60–Cl69 formed, and Mo65–Cl69 parted too. The equation doesn't show that, and the energies include it."]}, "run_times": ["search for the step's paths with the learned potential PET-MAD and D3(BJ) (70 atoms): 2,383 s on 16 vCPUs (AMD EPYC).", "first guesses at the step's saddles with the learned potential PET-MAD and D3(BJ) (70 atoms): 202 s on 16 vCPUs (Intel Xeon).", "searches for saddles and their ends with a learned potential, and not DFT, 3 runs (70 atoms): 36 to 123 s each on one shared H100.", "turning groups about their bonds, with no energies: 3 s on 4 vCPUs (AMD EPYC).", "relaxations with a learned potential, and not DFT, 2 runs (70 atoms): 26 to 60 s each on one shared H100.", "checks of the proposed structures with the learned potential PET-MAD and D3(BJ), 2 runs (70 atoms): 26 to 107 s each on 8 vCPUs (AMD EPYC).", "r²SCAN+rVV10 relaxation in our DFT code, with the learned potential PET-MAD choosing the steps, 8 runs (64 to 70 atoms): 85 to 1,638 s each on 16 vCPUs (AMD EPYC).", "r²SCAN+rVV10 single point in our DFT code, with a search for lower electronic states, 10 runs (64 to 70 atoms): 482 to 1,570 s each on 16 vCPUs (AMD EPYC, Intel Xeon).", "r²SCAN+rVV10 relaxation of a molecule in our DFT code, with the learned potential PET-MAD choosing the steps (6 atoms): 42 s on 8 vCPUs (Intel Xeon).", "r²SCAN+rVV10 single point of a molecule in our DFT code, with a search for lower electronic states (6 atoms): 60 s on 8 vCPUs (AMD EPYC).", "r²SCAN+rVV10 search for saddles and their ends in our DFT code, with the learned potential PET-MAD choosing the steps (70 atoms): 23,192 s on 16 vCPUs (AMD EPYC).", "r²SCAN+rVV10 search for saddles and their ends in our DFT code, with the learned potential PET-MAD choosing the steps (70 atoms): 4,770 s on 32 vCPUs (Intel Xeon).", "r²SCAN+rVV10 single point in our DFT code, with a search for lower electronic states, 3 runs (70 atoms): 405 to 477 s each on 32 vCPUs (AMD EPYC, Intel Xeon).", "r²SCAN+rVV10 relaxation in our DFT code, with the learned potential PET-MAD choosing the steps (70 atoms): 629 s on 32 vCPUs (Intel Xeon).", "search for the lowest product with the learned potential PET-MAD and D3(BJ) (70 atoms): 431 s on 16 vCPUs (AMD EPYC).", "rev-vdW-DF2 single point in our DFT code, with a search for lower electronic states, 2 runs (64 to 70 atoms): 359 to 504 s each on 16 vCPUs (AMD EPYC).", "RPBE single point in our DFT code, with a search for lower electronic states, 2 runs (64 to 70 atoms): 368 to 422 s each on 16 vCPUs (AMD EPYC).", "rev-vdW-DF2 single point of a molecule in our DFT code, with a search for lower electronic states (6 atoms): 39 s on 8 vCPUs (AMD EPYC).", "RPBE single point of a molecule in our DFT code, with a search for lower electronic states (6 atoms): 21 s on 8 vCPUs (AMD EPYC).", "rev-vdW-DF2 single points on 2 structures in our DFT code, with a search for lower electronic states (70 atoms): 414 s on 32 vCPUs (Intel Xeon).", "RPBE single points on 2 structures in our DFT code, with a search for lower electronic states (70 atoms): 883 s on 32 vCPUs (Intel Xeon).", "r²SCAN+rVV10 force constants by finite differences in our DFT code, 3 runs (64 to 70 atoms): 238 to 1,790 s each on 16 vCPUs (AMD EPYC).", "r²SCAN+rVV10 force constants by finite differences in our DFT code (6 atoms): 194 s on 8 vCPUs (AMD EPYC)."]}